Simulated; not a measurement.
{"property": "binding energies and charge levels of a defect pair", "host": "rutile SnO₂", "formula": "SnO2", "space_group": "P4_2/mnm", "defect": "F on a site of O next to N on a site of O", "symbol": "F_O–N_O", "method": "The defects' values and the gaps are calculated by DFT, and not measured. The main ones are the hybrid HSE06's, with PBE0's and r²SCAN's beside them where those were obtained. The program is the DFT code, a plane-wave PAW code, at 420 eV, with one mean-value k-point in each supercell. In every functional the cell is held at r²SCAN's lattice, and the host's sites and the distances between them are r²SCAN's. At each charge r²SCAN relaxed many starts in the small cell (sites, bonds made or broken, spins and random moves), and the best of those in the main cell. HSE06 then relaxed the best few at the charges that might be stable, with further starts where a carrier might settle on one atom. PBE0, whose gap is wider, relaxed HSE06's lowest states again. Charged cells have Kumagai and Oba's correction (Phys. Rev. B 89, 195205), by our own code, with the static permittivity. Band edges are the perfect crystal's in the same functional, a hybrid's from a coarse mesh plus r²SCAN's change to a fine one, and they aren't shifted to the measured gap. As a check of the size, r²SCAN's lowest structures were relaxed again in the large cell. There is no spin–orbit coupling, dispersion term or vibrational energy. Each run's spin is collinear and fixed. Open shells with no net spin were tried only on dangling bonds in a covalent crystal, or where some moments had turned over by themselves. Holes on separate anions were mostly tried only with parallel spins, so their net spin is undecided.", "known_error": "Against 60 measured levels of pairs, most of them in Si and none a deep one in an oxide, this method's HSE06 missed by 0.09 eV on average and by at most 0.42, so close levels or spins may be in the wrong order, and 14 of the 60 came out metastable or at or beyond a band's edge. Against 18 measured binding energies HSE06 missed by 0.21 eV on average and by at most 0.74, nearly always binding too strongly. Other functionals' values weren't checked against measurements. Levels in wide-gap oxides and nitrides are probably less sure, since they move with the share of exact exchange. The large cell moved about 95% of r²SCAN's levels and bindings by 0.09 eV or less, though it tends to move a layered host's further. Searching 61 defects again, with three times the random moves, found a lower state in HSE06 for 5 of them, by 0.2 to 0.5 eV, and at 7 of 183 stable charges.", "definitions": "The two parts are nearest neighbours of their kinds of site, and an interstitial lies beside its partner or on an atom beside it. A binding energy is the separate parts' energy less the pair's, so it's positive where they attract. At a fixed charge the parts share it in the cheapest way that their counted states allow, which may leave a hole (h⁺) or an electron (e⁻) to the crystal. At a given Fermi level each has its own stable charge, and electrons come and go at that level. A neutral defect is the lowest of its neutral state and its charged ones with their carriers given to the crystal, at the band's edge or self-trapped. Each charge has the lowest sites, shape and spin that were found for it, so a level may join states on unlike sites. Levels are thermodynamic. Stable charges, structures and unlabelled values are HSE06's. A level at or just beyond an edge is of a localised state, and may lie inside the real gap, above all where HSE06's is too narrow. Another functional's values are for the same charges, from its own valence band, and may lie outside its own gap. They're left out where no such state was obtained in it, or its lowest isn't counted. A state isn't counted if a carrier has over 30% of its weight spread on the far half of the atoms, so shallow, hydrogen-like levels are missing, and such a donor or acceptor shows as charged across the gap. Nor is one in which the host breaks down at an extreme charge, by joining its anions with more holes than the parts bring or by further atoms leaving their sites, though most that have a milder charge's shape do count, as do most pairs with v_O at +2. Such states weren't searched in full. A state's energy is its cell's less the perfect cell's, with its electrons exchanged at the valence band's top and no reservoir for its atoms. Its nearest atoms are in Å from its middle. An atom's moment is the spin in its share of the cell, which can be a neighbour's dangling bond's. A small v is a vacancy.", "notes_with_values_in_HSE06_unless_they_name_another_method": ["Some of these results are doubtful; see the notes after them."], "band_gap_eV": {"HSE06": 2.84, "PBE0": 3.55, "r2SCAN": 1.77}, "binding_energies": {"at_fixed_charge": [{"reaction": "F_O(+1) + N_O(+5) → F_O–N_O(+6)", "binding_eV": {"HSE06": -1.12, "PBE0": -1.12, "r2SCAN": -1.24, "r2SCAN_in_the_large_cell": -1.2}}, {"reaction": "F_O(+1) + N_O(+4) → F_O–N_O(+5)", "binding_eV": {"HSE06": -0.99, "PBE0": -0.99, "r2SCAN": -0.97, "r2SCAN_in_the_large_cell": -0.96}}, {"reaction": "F_O(+1) + N_O(0) → F_O–N_O(+1)", "binding_eV": {"HSE06": 0.14, "PBE0": 0.14, "r2SCAN": 0.14, "r2SCAN_in_the_large_cell": 0.14}}, {"reaction": "F_O(+1) + N_O(-1) → F_O–N_O(0)", "binding_eV": {"HSE06": 0.73, "PBE0": 0.73, "r2SCAN": 0.72, "r2SCAN_in_the_large_cell": 0.72}}], "by_fermi_level_in_HSE06": [{"fermi_level": "the valence band's top", "reaction": "F_O(+1) + N_O(+5) → F_O–N_O(+6)", "binding_eV": {"HSE06": -1.12}}, {"fermi_level": "mid-gap", "reaction": "F_O(+1) + N_O(0) → F_O–N_O(+1)", "binding_eV": {"HSE06": 0.14}}, {"fermi_level": "the conduction band's bottom", "reaction": "F_O(+1) + N_O(-1) → F_O–N_O(0)", "binding_eV": {"HSE06": 0.73}}], "between_neutral_defects_in_HSE06": {"binding_eV": {"HSE06": 1.09}, "with_their_carriers_in_the_crystal": ["F_O(+1)"]}, "further_apart_in_r2SCAN": {"charge": 0, "about": "Some pairings beyond nearest neighbours, on the nearest pair's kinds of site, each relaxed once at its spin, with no search. A negative energy means that it's bound more strongly.", "pairings": [{"sites_apart_Å": 4.12, "energy_above_the_nearest_pair_eV": {"r2SCAN": 0.35}}, {"sites_apart_Å": 4.13, "energy_above_the_nearest_pair_eV": {"r2SCAN": 0.33}}, {"sites_apart_Å": 4.71, "energy_above_the_nearest_pair_eV": {"r2SCAN": 0.43}}, {"sites_apart_Å": 4.76, "energy_above_the_nearest_pair_eV": {"r2SCAN": 0.41}}, {"sites_apart_Å": 4.76, "energy_above_the_nearest_pair_eV": {"r2SCAN": 0.42}}, {"sites_apart_Å": 4.76, "energy_above_the_nearest_pair_eV": {"r2SCAN": 0.43}}, {"sites_apart_Å": 4.76, "energy_above_the_nearest_pair_eV": {"r2SCAN": 0.44}}]}}, "stable_charges_in_HSE06": [6, 5, 1, 0], "charge_transition_levels": [{"transition": "(+6/+5)", "above_valence_band_eV": {"HSE06": 0.18, "PBE0": 0.57, "r2SCAN": -0.84, "r2SCAN_in_the_large_cell": -0.95}, "below_conduction_band_in_HSE06_eV": 2.66}, {"transition": "(+5/+1)", "above_valence_band_eV": {"HSE06": 0.49, "PBE0": 0.88, "r2SCAN": -0.49, "r2SCAN_in_the_large_cell": -0.49}, "below_conduction_band_in_HSE06_eV": 2.35}, {"transition": "(+1/0)", "above_valence_band_eV": {"HSE06": 1.89, "PBE0": 2.28, "r2SCAN": 1.07, "r2SCAN_in_the_large_cell": 1.06}, "below_conduction_band_in_HSE06_eV": 0.95}], "levels_of_metastable_charges_between": [{"transition": "(+5/+4)", "above_valence_band_eV": {"HSE06": 0.82, "r2SCAN": -0.24}, "below_conduction_band_in_HSE06_eV": 2.02}, {"transition": "(+4/+3)", "above_valence_band_eV": {"HSE06": 0.45, "r2SCAN": -0.42}, "below_conduction_band_in_HSE06_eV": 2.39}, {"transition": "(+3/+2)", "above_valence_band_eV": {"HSE06": 0.85}, "below_conduction_band_in_HSE06_eV": 1.99}], "parts_alone": {"F_O": {"stable_charges_in_HSE06": [1], "charge_transition_levels": []}, "N_O": {"stable_charges_in_HSE06": [5, 4, 0, -1], "charge_transition_levels": [{"transition": "(+5/+4)", "above_valence_band_eV": {"HSE06": 0.32, "PBE0": 0.7, "r2SCAN": -0.57, "r2SCAN_in_the_large_cell": -0.71}, "below_conduction_band_in_HSE06_eV": 2.53}, {"transition": "(+4/0)", "above_valence_band_eV": {"HSE06": 0.78, "PBE0": 1.16, "r2SCAN": -0.21, "r2SCAN_in_the_large_cell": -0.22}, "below_conduction_band_in_HSE06_eV": 2.07}, {"transition": "(0/-1)", "above_valence_band_eV": {"HSE06": 2.48, "PBE0": 2.88, "r2SCAN": 1.65, "r2SCAN_in_the_large_cell": 1.64}, "below_conduction_band_in_HSE06_eV": 0.36}], "levels_of_metastable_charges_between": [{"transition": "(+4/+3)", "above_valence_band_eV": {"HSE06": 1.03, "PBE0": 1.41, "r2SCAN": -0.06, "r2SCAN_in_the_large_cell": -0.11}, "below_conduction_band_in_HSE06_eV": 1.81}, {"transition": "(+3/+2)", "above_valence_band_eV": {"HSE06": 0.74, "PBE0": 1.13, "r2SCAN": -0.14, "r2SCAN_in_the_large_cell": -0.16}, "below_conduction_band_in_HSE06_eV": 2.1}, {"transition": "(+2/+1)", "above_valence_band_eV": {"HSE06": 1.02, "PBE0": 1.4, "r2SCAN": -0.22}, "below_conduction_band_in_HSE06_eV": 1.82}, {"transition": "(+1/0)", "above_valence_band_eV": {"HSE06": 0.32, "PBE0": 0.7, "r2SCAN": -0.42}, "below_conduction_band_in_HSE06_eV": 2.53}]}}, "states": [{"method": "HSE06", "charge": 6, "stable_for_fermi_levels_eV": [0.0, 0.18], "net_spin_μB": 0, "structure": "One N lies between the sites, with 3 O at 1.40 to 1.42 Å. One F lies on a 3-fold site of O, with 3 Sn at 2.18 to 2.20 Å and 2 O at 2.57 to 2.78 Å. A 3-fold site of O is empty, 1.82 Å from the N and 3.47 Å from the F. Those two atoms are 5.11 Å apart.", "energy_eV": {"HSE06": -60.729}, "of_which_Kumagai_Oba_correction_eV": 5.059, "nearest_atoms": ["N 1.62 -1.56 -0.38", "F -1.76 2.23 0.19", "O 2.70 -2.33 0.06", "O 0.89 -2.47 -1.16", "O 2.26 -0.56 -1.15", "Sn -3.33 0.72 0.21", "Sn -0.77 3.25 -1.47", "Sn -0.78 3.26 1.87", "Sn -0.88 -1.75 1.92", "Sn -1.07 -1.59 -1.55", "Sn 1.72 1.08 0.29", "O -1.58 -2.45 0.17", "O 0.14 3.96 0.19", "O 2.47 -0.09 1.76", "O 0.62 1.57 -1.32", "Sn 1.55 -4.23 0.29", "O -2.24 -0.03 -1.36", "O 0.68 -3.08 1.77", "O -2.17 -0.15 1.71", "Sn 4.22 -1.64 -1.49", "O 0.55 1.66 1.78", "O -4.06 1.71 1.81", "O -4.10 1.73 -1.39"], "next_state_found": {"method": "HSE06", "higher_by_eV": {"HSE06": 0.12}, "net_spin_μB": 0, "structure": "One F lies on a 3-fold site of O, with 3 Sn at 2.17 to 2.22 Å and 1 O at 2.55 Å. One N lies between the sites, with 2 O at 1.25 to 1.27 Å. A 3-fold site of O is empty, 3.46 Å from the F and 1.98 Å from the N. Those two atoms are 5.14 Å apart."}}, {"method": "HSE06", "charge": 5, "stable_for_fermi_levels_eV": [0.18, 0.49], "net_spin_μB": 1, "structure": "One F lies on a 3-fold site of O, with 3 Sn at 2.17 to 2.21 Å and 1 O at 2.57 Å. One N lies between the sites, with 2 O at 1.34 to 1.36 Å and 1 Sn at 2.43 Å. A 3-fold site of O is empty, 3.46 Å from the F and 1.83 Å from the N. Those two atoms are 4.92 Å apart. Its largest moments, in μB, are 0.64 on N, 0.16 on O and 0.10 on O.", "energy_eV": {"HSE06": -60.545}, "of_which_Kumagai_Oba_correction_eV": 3.592, "nearest_atoms": ["F -1.81 2.09 0.22", "N 1.72 -1.27 -0.44", "O 2.56 -2.25 -0.05", "O 2.44 -0.45 -1.26", "Sn -3.33 0.54 0.22", "Sn -0.82 3.11 -1.43", "Sn -0.84 3.13 1.91", "Sn -0.96 -1.88 1.96", "Sn -0.99 -1.88 -1.51", "Sn 1.62 1.01 0.36", "O -1.68 -2.58 0.23", "O 0.50 -3.27 -1.41", "O 0.10 3.80 0.23", "O 2.45 -0.18 1.81", "Sn 4.20 -1.77 -1.49", "O 0.56 1.44 -1.28", "O -2.20 -0.27 1.75", "O 0.62 -3.13 1.76", "O -4.10 1.55 1.81", "O -2.23 -0.26 -1.33", "O -4.12 1.56 -1.36", "O 0.46 1.52 1.86"], "next_state_found": {"method": "HSE06", "higher_by_eV": {"HSE06": 0.13}, "net_spin_μB": 1, "structure": "One F lies on a 3-fold site of O, with 3 Sn at 2.19 to 2.20 Å and 2 O at 2.57 to 2.76 Å. One N lies between the sites, with 2 O at 1.34 to 1.35 Å and 1 Sn at 2.32 Å. A 3-fold site of O is empty, 3.47 Å from the F and 1.39 Å from the N. Those two atoms are 4.57 Å apart. Its largest moments, in μB, are 0.62 on N, 0.16 on O and 0.13 on O."}}, {"method": "HSE06", "charge": 4, "stable_for_fermi_levels_eV": null, "net_spin_μB": 2, "structure": "One F lies on a 3-fold site of O, with 3 Sn at 2.19 to 2.23 Å and 4 O at 2.56 to 2.84 Å. One N lies between the sites, with 1 O at 1.26 Å and 1 Sn at 2.21 Å. A 3-fold site of O is empty, 3.44 Å from the F and 1.40 Å from the N. Those two atoms are 4.28 Å apart. Its largest moments, in μB, are 1.23 on N and 0.47 on O.", "energy_eV": {"HSE06": -59.726}, "of_which_Kumagai_Oba_correction_eV": 2.327}, {"method": "HSE06", "charge": 3, "stable_for_fermi_levels_eV": null, "net_spin_μB": 1, "structure": "One O lies between the sites, with 1 N at 1.35 Å, 2 Sn at 2.08 to 2.49 Å and 2 O at 2.59 to 2.66 Å. One F lies on a 3-fold site of O, with 3 Sn at 2.19 to 2.22 Å and 2 O at 2.61 to 2.77 Å. One N lies 0.43 Å from a 3-fold site of O, with 1 O at 1.35 Å and 3 Sn at 2.16 to 2.48 Å. A 3-fold site of O is empty, 1.36 Å from the O, 6.03 Å from the F and 2.69 Å from the N. Its largest moments, in μB, are 0.72 on N and 0.22 on O.", "energy_eV": {"HSE06": -59.281}, "of_which_Kumagai_Oba_correction_eV": 1.281}, {"method": "HSE06", "charge": 2, "stable_for_fermi_levels_eV": null, "net_spin_μB": 0, "structure": "One O lies between the sites, with 1 N at 1.55 Å, 2 Sn at 2.06 to 2.13 Å, 1 O at 2.62 Å and 1 F at 2.66 Å. One F lies on a 3-fold site of O, with 3 Sn at 2.14 to 2.27 Å, 1 N at 2.60 Å and 2 O at 2.66 to 2.76 Å. One N lies 0.39 Å from a 3-fold site of O, with 1 O at 1.55 Å and 3 Sn at 2.07 to 2.25 Å. A 3-fold site of O is empty, 1.04 Å from the O, 3.02 Å from the F and 2.55 Å from the N.", "energy_eV": {"HSE06": -58.427}, "of_which_Kumagai_Oba_correction_eV": 0.63}, {"method": "HSE06", "charge": 1, "stable_for_fermi_levels_eV": [0.49, 1.89], "net_spin_μB": 1, "structure": "One F lies on a 3-fold site of O, with 3 Sn at 2.16 to 2.24 Å and 1 N at 2.66 Å. One N lies on a 3-fold site of O, with 3 Sn at 2.09 to 2.15 Å and 1 F at 2.66 Å. Those two atoms are 2.66 Å apart. Its largest moments, in μB, are 0.93 on N.", "energy_eV": {"HSE06": -58.569}, "of_which_Kumagai_Oba_correction_eV": 0.165, "nearest_atoms": ["F -0.94 -0.94 0.00", "N 0.94 0.94 0.00", "Sn 0.09 0.09 1.71", "Sn 0.09 0.09 -1.70", "Sn 2.46 2.46 0.00", "Sn -2.47 -2.47 0.00", "O -1.42 -3.26 -1.58", "O -1.42 -3.26 1.58", "O -3.26 -1.43 1.58", "O -3.26 -1.43 -1.58"], "next_state_found": {"method": "HSE06", "higher_by_eV": {"HSE06": 0.06}, "net_spin_μB": 1, "structure": "One F lies on a 3-fold site of O, with 3 Sn at 2.19 to 2.24 Å and 1 O at 2.60 Å. One N lies on a 3-fold site of O, with 3 Sn at 2.10 to 2.12 Å and 1 O at 2.69 Å. Those two atoms are 3.20 Å apart. Its largest moments, in μB, are 0.94 on N."}}, {"method": "HSE06", "charge": 0, "stable_for_fermi_levels_eV": [1.89, 2.84], "net_spin_μB": 0, "structure": "One F lies on a 3-fold site of O, with 3 Sn at 2.11 to 2.27 Å and 1 N at 2.68 Å. One N lies on a 3-fold site of O, with 3 Sn at 1.99 to 2.04 Å. Those two atoms are 2.68 Å apart.", "energy_eV": {"HSE06": -56.68}, "of_which_Kumagai_Oba_correction_eV": 0, "nearest_atoms": ["F -0.95 -0.95 0.00", "N 0.95 0.95 0.00", "Sn 0.16 0.15 1.65", "Sn 0.16 0.15 -1.65", "Sn 2.39 2.39 0.00", "Sn -2.44 -2.45 0.00", "O -1.41 -3.25 1.58", "O -1.41 -3.25 -1.58", "O -3.25 -1.42 1.58", "O -3.25 -1.42 -1.58"], "next_state_found": {"method": "HSE06", "higher_by_eV": {"HSE06": 0.24}, "net_spin_μB": 0, "structure": "One F lies on a 3-fold site of O, with 3 Sn at 2.17 to 2.28 Å and 1 O at 2.64 Å. One N lies on a 3-fold site of O, with 3 Sn at 1.98 to 2.03 Å. Those two atoms are 2.97 Å apart."}}], "search": {"charges_tried": [-2, -1, 0, 1, 2, 3, 4, 5, 6, 7, 8], "r2SCAN_relaxations_in_the_small_cell": 693, "r2SCAN_relaxations_in_the_main_cell": 71, "HSE06_relaxations": 31}, "host_crystal": {"lattice": "relaxed in r²SCAN", "primitive_cell_Å": ["0.0000 0.0000 3.2003", "4.7600 0.0000 0.0000", "0.0000 4.7600 0.0000"], "atoms_Å": ["Sn 0.0000 0.0000 0.0000", "Sn 2.3800 2.3800 1.6002", "O 1.4560 1.4560 0.0000", "O 3.3040 3.3040 0.0000", "O 0.9240 3.8361 1.6002", "O 3.8361 0.9240 1.6002"], "static_permittivity_in_r2SCAN_xx_yy_zz": [11.9, 11.9, 9.6], "supercells": {"small": {"atoms": 72, "nearest_image_Å": 9.6}, "main": {"atoms": 120, "nearest_image_Å": 12.4, "matrix": [[-2, 2, -1], [2, -1, -2], [-2, -2, 1]], "k_point": [0.188, -0.23, 0.25]}, "large": {"atoms": 288, "nearest_image_Å": 16.5}}}, "notes_on_the_results": {"notes_with_values_in_HSE06_unless_they_name_another_method": ["F_O–N_O(+6) is metastable: in r²SCAN the same atoms are 0.64 eV lower as another defect, which isn't counted and wasn't itself searched. There: One Sn lies between the sites, with 4 O at 1.92 to 2.03 Å and 1 N at 2.30 Å. One F lies on a 3-fold site of O, with 3 Sn at 2.18 to 2.29 Å and 5 O at 2.72 to 2.82 Å. One N lies 0.79 Å from a 6-fold site of Sn, with 2 O at 1.24 to 1.26 Å and 1 Sn at 2.30 Å. A 3-fold site of O is empty, 3.26 Å from the Sn, 3.13 Å from the F and 2.02 Å from the N. Of the host's other atoms, these have drawn apart: O–Sn from 2.07 to 2.69 Å.", "F_O–N_O(+6) has a charge correction of 5.1 eV, so its energy is less sure.", "F_O–N_O(+6) fits a point charge poorly, so its correction may be off by 0.4 eV, by a rough estimate.", "F_O–N_O(+5) has a charge correction of 3.6 eV, so its energy is less sure.", "F_O–N_O(+5) fits a point charge poorly, so its correction may be off by 0.3 eV, by a rough estimate.", "F_O–N_O(+5) has a state in which atoms of the host have joined or left their sites, which isn't counted, whether the host or a guest holds the further holes. It would lie under the less positive charges for a Fermi level below 0.63 eV. The state that is given lies 0.53 eV above it.", "F_O–N_O(+6) has a state in which atoms of the host have joined or left their sites, which isn't counted, whether the host or a guest holds the further holes. It would lie under the less positive charges for a Fermi level below 0.63 eV. The state that is given lies 1.01 eV above it.", "N_O(+5) is metastable: in r²SCAN the same atoms are 0.75 eV lower as another defect, which isn't counted and wasn't itself searched. There: One Sn lies between the sites, with 4 O at 1.92 to 2.03 Å and 1 N at 2.33 Å. One N lies 0.76 Å from a 6-fold site of Sn, with 2 O at 1.25 Å and 1 Sn at 2.33 Å. A 3-fold site of O is empty, 3.31 Å from the Sn and 2.03 Å from the N. Those two atoms are 2.33 Å apart.", "N_O(+5) has a charge correction of 3.8 eV, so its energy is less sure.", "N_O(+5) fits a point charge poorly, so its correction may be off by 0.2 eV, by a rough estimate.", "N_O(+4) fits a point charge poorly, so its correction may be off by 0.2 eV, by a rough estimate.", "N_O(+4) has a state in which atoms of the host have joined or left their sites, which isn't counted, whether the host or a guest holds the further holes. It would lie under the less positive charges for a Fermi level below 0.94 eV. The state that is given lies 0.65 eV above it.", "N_O(+5) has a state in which atoms of the host have joined or left their sites, which isn't counted, whether the host or a guest holds the further holes. It would lie under the less positive charges for a Fermi level below 0.92 eV. The state that is given lies 1.19 eV above it."]}, "run_times": ["search of many r²SCAN relaxations, four at a time, in the small cell, 14 runs (72 atoms): 299 to 2,150 s each on 16 vCPUs (AMD EPYC).", "r²SCAN relaxation, in the main cell, 80 runs: 39 to 215 s each on 8 vCPUs (AMD EPYC, Intel Xeon).", "HSE06 band edges, in the primitive cell (6 atoms): 9 s on 32 vCPUs (AMD EPYC).", "r²SCAN band edges, in the primitive cell, 2 runs (6 atoms): 8 s each on 32 vCPUs (AMD EPYC).", "HSE06 relaxation, in the main cell, 32 runs: 6 to 15 s each on one H100.", "r²SCAN relaxation, in the large cell, 5 runs: 4 to 10 s each on one H100.", "PBE0 relaxation, in the main cell, 5 runs: 5 to 7 s each on one H100.", "PBE0 band edges, in the primitive cell (6 atoms): 8 s on 32 vCPUs (AMD EPYC)."]}